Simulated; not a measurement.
{"formula": "CaNiSnO(PO4)2", "space_group": "Pnma", "property": "relaxed structure and formation energy", "method": {"name": "r²SCAN+U (U = 2.4 eV on Ni)", "program": "dft", "known_error": "On oxides and halides with a U in our tests, it missed measured formation enthalpies by 0.03 eV per atom and volumes by 1% on average. Its competing phases and elements may have used any of our builds. Put on one zero, their energies agreed within 0.13 meV per atom in nine of ten, but about one magnetic run in fifty ended in another state."}, "notes": ["A learned potential took the relaxation's first steps, and DFT finished it. No distortion of lower symmetry was looked for, except any that an order of spins or orbitals brings, so the crystal may be unstable against one.", "The values with spin–orbit coupling rest on a further run, with no atom moved and the spins started along c. All the others leave it out.", "The hull is built from a list of measured and predicted phases of these elements, in the same method. Most of those were relaxed by a learned potential and then loosely by DFT, which in a few left the potential's cell as it was.", "The energies of the metals with a U, and of O₂, F₂ and Cl₂, each have a shift that is fitted to measured formation enthalpies.", "A label such as P1 counts that element's sites, in the structure's order.", "Our list of phases has no other structure of this formula, so none was compared.", "The relaxed crystal is itself among the listed phases, one from the Materials Project.", "In our tests on oxides of divalent Mn or Ni, the gap in r²SCAN with a U was mostly too narrow, by up to 1.8 eV.", "r²SCAN+U can choose the wrong magnetic order, or give one to a crystal that really has none."], "structure": {"cell": {"a": 14.222, "b": 6.545, "c": 7.563}, "sites": [["Ca", "4c", 0.2079, 0.25, 0.0877], ["Ni", "4a", 0, 0, 0], ["Sn", "4c", 0.1194, 0.25, 0.6516], ["P", "4c", 0.313, 0.25, 0.6188], ["P", "4c", 0.4316, 0.25, 0.1449], ["O", "4c", 0.0015, 0.25, 0.5076], ["O", "4c", 0.0636, 0.25, 0.8851], ["O", "4c", 0.2328, 0.25, 0.4726], ["O", "4c", 0.2517, 0.25, 0.7899], ["O", "4c", 0.4814, 0.25, 0.3223], ["O", "8d", 0.1294, 0.5553, 0.1098], ["O", "8d", 0.1365, 0.5662, 0.6272]], "relaxed_in": "r²SCAN+U (U = 2.4 eV on Ni)", "before_relaxation": {"source": "a calculated one from the Materials Project", "space_group": "Pnma", "cell": {"a": 14.321, "b": 6.608, "c": 7.772}, "sites": [["Ca", "4c", 0.2093, 0.25, 0.0825], ["Ni", "4a", 0, 0, 0], ["Sn", "4c", 0.1171, 0.25, 0.6539], ["P", "4c", 0.3111, 0.25, 0.6187], ["P", "4c", 0.4334, 0.25, 0.1502], ["O", "4c", 0.0048, 0.25, 0.496], ["O", "4c", 0.0619, 0.25, 0.8846], ["O", "4c", 0.2296, 0.25, 0.478], ["O", "4c", 0.2519, 0.25, 0.7894], ["O", "4c", 0.4808, 0.25, 0.3265], ["O", "8d", 0.1312, 0.5554, 0.1058], ["O", "8d", 0.1351, 0.5672, 0.6301]]}}, "values": {"formation_energy_eV_per_atom": -2.44, "energy_above_hull_meV_per_atom": 30, "band_gap_eV": 3.52, "gap_is_direct": true, "least_direct_gap_eV": 3.52, "density_g_per_cm3": 3.99, "volume_Å3_per_atom": 12.57, "magnetic_order": "antiferromagnetic", "kind_of_order_is_decided_in_this_method": true, "net_moment_μB_per_formula_unit": 0.0, "formation_energy_with_spin_orbit_eV_per_atom": -2.438, "band_gap_with_spin_orbit_eV": 3.51, "dimensions_of_bonding": 3, "is_polar": false, "nearest_neighbours_Å": {"P–O": 1.52, "Sn–O": 1.94, "Ni–O": 2.05, "Ca–O": 2.3}, "neighbours": {"Ca": "7 O (6 at 2.30 to 2.56 and 1 at 2.93 Å) [1 more O at 3.29 Å]", "Ni": "6 O (2 at 2.05, 2 at 2.06 and 2 at 2.13 Å) [NiO₆ octahedron, angles 73 to 107°]", "Sn": "6 O at 1.94 to 2.15 Å [SnO₆ octahedron, uneven bonds, angles 69 to 107°]", "P1 and P2": "4 O at 1.52 to 1.59 Å", "O1": "1 P at 1.52 Å and 1 Sn at 2.00 Å (P–O–Sn 164°)", "O2": "1 Sn at 1.94 Å, 2 Ni at 2.06 Å and 1 Ca at 2.56 Å", "O3": "1 P at 1.59 Å, 1 Sn at 2.11 Å (P–O–Sn 96°) and 1 Ca at 2.93 Å", "O4 and O7": "1 P at 1.55 to 1.56 Å, 1 Sn at 2.09 to 2.15 Å and 1 Ca at 2.34 to 2.54 Å", "O5": "1 P at 1.52 Å and 2 Ni at 2.13 Å", "O6": "1 P at 1.52 Å, 1 Ni at 2.05 Å and 1 Ca at 2.30 Å"}, "shortest_distances_of_other_pairs_Å": {"Ca–P": 3.21, "Ni–Ni": 3.27, "Ca–Ni": 3.44, "Ca–Sn": 3.53, "Ni–Sn": 3.54}, "lowest_mixture_of_other_formulas": [{"formula": "CaNi3(P2O7)2", "space_group": "P2_1/c", "share_of_atoms": 0.524, "formation_energy_eV_per_atom": -2.362, "structure_is_from": "the Materials Project"}, {"formula": "Ca2P2O7", "space_group": "P4_1", "share_of_atoms": 0.262, "formation_energy_eV_per_atom": -3.098}, {"formula": "SnO2", "space_group": "P4_2/mnm", "share_of_atoms": 0.214, "formation_energy_eV_per_atom": -1.968, "structure_is_from": "the Materials Project"}], "energy_above_that_mixture_meV_per_atom": 30}, "notes_on_the_results": {"notes": ["Through its 7 O, Ca shares edges with 2 Ni, 1 Sn and 1 P, and corners with 3 Sn and 4 P. Through its 6 O, Ni shares edges with 2 Ca and 2 Ni, and corners with 2 Sn and 4 P. Through its 6 O, Sn shares edges with 1 Ca and 1 P, and corners with 3 Ca, 2 Ni and 3 P. Through its 4 O, P1 shares an edge with 1 Sn, and corners with 4 Ca and 2 Ni. Through its 4 O, P2 shares an edge with 1 Ca, and corners with 2 Ni and 3 Sn.", "The formation energy is relative to fcc Ca, Ni's fitted energy, grey Sn, black P (measured enthalpies usually start from red P or else from white P, which lies higher) and O₂'s fitted energy.", "Occupations of the d shells' natural orbitals, out of 1 for each spin, with U = 2.4 eV on Ni: Ni, majority 1.00 × 4, 0.99 and minority 1.00 × 2, 0.99, 0.14, 0.10.", "The band gap is direct, at Γ."]}, "run_times": {"relaxation_and_ground_state": ["The learned potential PET-OMat, first guess at the structure, which DFT may not use (56 atoms): 16 s on 4 vCPUs (AMD EPYC).", "r²SCAN+U single point, 18 runs (spin-polarised): from 12 s (56 atoms, 8 k-points, light settings) to 61 s (56 atoms, 60 k-points) on 16 vCPUs (AMD EPYC), summing to 7.9 min.", "r²SCAN+U single point, 2 runs (56 atoms, 8 k-points, light settings): 23 s and 39 s (spin-polarised) on 4 vCPUs (AMD EPYC).", "r²SCAN+U relaxation (56 atoms, 18 k-points, spin-polarised, 7 steps): 39 s on 16 vCPUs (AMD EPYC).", "r²SCAN+U single point with band energies, 3 runs (56 atoms, spin-polarised): from 31 s (8 k-points, bands at 10 k-points) to 1.9 min (60 k-points, bands at 46 k-points) on 16 vCPUs (AMD EPYC), summing to 3.2 min.", "r²SCAN+U+SOC single point with band energies (56 atoms, 8 k-points, bands at 10 k-points): 2.0 min on 16 vCPUs (AMD EPYC).", "Together these used 3.8 vCPU-hours."]}}